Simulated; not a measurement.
{"formula": "Ba2TiAs3", "space_group": "Cmcm", "property": "magnetic moments under pressure", "method": {"name": "r²SCAN+rVV10, from cells of slightly less and more volume with the shape and atoms relaxed, at 0 K", "program": "dft", "known_error": "In our tests of r²SCAN on three strongly magnetic metals, the net moment's fall with pressure was within 12% of the measured one in two of them, but three times too small in YFe₂, and in 29 crystals whose d ln m/d ln V was 1 or more, another meta-GGA found no magnetic order in half, and typically differed by a factor of two in the rest."}, "caution": "Some of these results are doubtful; see the notes after them.", "values": {"log_moment_slope_with_log_volume": null, "hydrostatic_bulk_modulus_GPa": 49.7}, "structure": {"cell": {"a": 12.637, "b": 9.186, "c": 5.845}, "sites": [["Ba", "8g", 0.1482, 0.1673, 0.25], ["Ti", "4c", 0, 0.5952, 0.25], ["As", "4c", 0, 0.8584, 0.25], ["As", "8e", 0.3491, 0, 0]], "relaxed_in": "r²SCAN+rVV10", "starting_structure": "a calculated one from the Alexandria database"}, "ground_state": {"method": "r²SCAN+rVV10", "program": "dft", "energy_above_hull_meV_per_atom": 0, "magnetic_order": "antiferromagnetic", "kind_of_order_is_decided_in_this_method": false}, "notes_on_the_results": {"notes": ["With 2% less and more volume (steps of 0.02 in ln V), and the shape and atoms relaxed, in the same magnetic order, the pressure changes by +1.04 and −0.94 GPa, which is a bulk modulus of 49.7 GPa. Each 1% of volume changes a by 0.32%, b by 0.24% and c by 0.43%.", "The moments are too weak for a slope, at 0.040 μB per atom. From the squeezed cell to the stretched one, the integral of the spin density's size is 0.050, 0.040 and 0.029 μB per atom.", "Its elastic constants didn't settle whether the structure is mechanically stable, and these results are for it with its symmetry kept.", "The remaining notes are on the crystal's structure and ground state.", "The magnetic order is undecided, since the lowest states are too close to rank with confidence. Only some starts reach its moments, and DFT often gives such a metal moments that the real one lacks, so this one's may not be real."]}, "run_times": {"this_property": ["r²SCAN+rVV10 relaxation in a fixed cell, 6 runs (24 atoms, 140 k-points, spin-polarised): from 70 s (3 steps) to 1.8 min (5 steps) on 16 vCPUs, summing to 8.6 min."]}}